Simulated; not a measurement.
{"title": "Infrared bands of the groups that end Si(100)-(2×1), with one F on each dimer atom", "sort": "a face's ending", "surface": "Si(100)-(2×1), with one F on each dimer atom", "series": [{"series": "faces that are ended with F", "what_changes": "the surface", "here": "Si(100)-(2×1), with one F on each dimer atom"}], "method": {"structures": "The slab was cut from the bulk crystal, with 7 atomic layers and an H-capped back. The lowest 2 layers and their H are held. r²SCAN+rVV10 in our DFT code relaxed the slab. The periodic cell is 10.87 by 10.87 Å at 90°, with about 10 Å of vacuum along z. For this record each method relaxed all but the 32 held atoms again, in that same cell, by our quasi-Newton optimiser on VASP's forces, to 0.015 eV/Å unless a doubt says otherwise.", "dft": "Plane-wave PAW DFT in VASP 6.6.1, with a cutoff of 520 eV, a 2×2 mesh of k-points shifted from Γ by 0.5 and 0.5 of a step, Gaussian smearing of 0.01 eV, a dipole correction, and no spin unless a note says so. A value is r²SCAN+rVV10's unless it names another method.", "vibrations": "Each method's force constants are from central differences of its forces, at ±0.03 Å, or ±0.015 Å for an H on C, N, O, F or another H. Only the atoms whose positions are listed move: the top's ending groups, and usually the atoms that hold them. The others are held in place, and atoms that a translation of the slab relates share their constants.", "bands": "A band gathers nearby modes with one assignment, and gives their summed intensity and their mean wavenumber, weighted by the intensities of r²SCAN+rVV10's modes. Another method's modes, and those with every moving H replaced by D, are matched by overlap, and left out where that is poor. Modes under 300 cm⁻¹ aren't given, nor the slab's own, nor most that are dark because like groups move out of phase. A band's coupling is the kinetic energy that the held neighbours would have as free masses, as a share of its own. It's stated from 4%, where the band is less sure, and the band is left out from 8%, or from 30% for a ligand's own motion. Some that are given still lie among the slab's own phonons, and would mix with them.", "assignments": "Our code makes the assignments, by each bond's share of the potential energy and the bends' kinetic energies. Shares are rough for bends, and for bonds in a ring or a bridge, so a name with a share under half is unsure too. “On” lists a group's bonded neighbours, and a dash says nothing of a bond's order. A force constant is the Cartesian one between the bond's two atoms, along the bond, and not a valence one.", "intensities": "An intensity is the usual double-harmonic one, per mole of cells, for only the named directions of the field. The normal one is from the slope of the whole cell's dipole, so it includes the slab's screening, and is that for a field in the vacuum. That slope is found from the forces in fields of ±0.1 V/Å. The in-plane one sums both directions, from PBEsol's Born charges by perturbation theory, with no dipole correction. These are rough on so few k-points, and what their sum misses zero by is taken off the slab's own heavy atoms."}, "known_errors": ["Against 31 measured bands of groups on semiconductors, r²SCAN+rVV10's wavenumbers (with anharmonicity for stretches of H, and otherwise harmonic) are a median 0.6% off, or 12 cm⁻¹, with 12 too high. 30 are within 6%, and the worst is 7% off. Of 23 differences of 20 cm⁻¹ or more between like bands, 23 have the right sign, and their median error is 30%. That passed our marks, which were a median of 2.5%, nine in ten within 6%, four signs in five, and differences to 50%.", "Intensities weren't checked on surfaces. In 21 measured bands of 8 small gases, r²SCAN+rVV10's are a median 18% off, and lie between 0.7 and 1.6 times the measured ones, which are themselves unsure by 10 to 20%.", "On 10 structures, letting one more shell of atoms move moved the bands above 1200 cm⁻¹ by a median of under 0.1% (at most 0.9%), and moved or split the lower ones by a median 0.7% (at most 7.4%). The former's intensities of over 10 km/mol changed by a median of under 1% (at most 87%).", "On 10 structures, a cutoff of 800 eV with finer grids (or on a metal a finer k-mesh and semicore shells) moved the bands above 1200 cm⁻¹ by a median 0.4% (at most 0.9%), and moved or split the lower ones by a median 0.2% (at most 2.1%). The former's intensities of over 10 km/mol changed by a median 3% (at most 25%).", "Wavenumbers are unscaled, and are for this one structure at rest, with its periodic images moving in phase. Overtones, Fermi resonances, line widths, temperature, other conformers and sites, and coupling to groups that are held are all left out."], "on_this_surface": {"moving_atoms": "Si₈F₈", "modes_given": "8 of 48", "bands": [{"assignment": "Si–F stretch of F on Si", "at": "F73 F74 F75 F76 F77 F78 F79 F80", "modes": 8, "harmonic_per_cm": {"r²SCAN+rVV10": 889, "rev-vdW-DF2": 848, "PBEsol": 865}, "range_per_cm": [850, 903], "by_field_per_cm": {"normal": 903, "in_plane": 862}, "normal_intensity_km_per_mol": {"r²SCAN+rVV10": 280, "rev-vdW-DF2": 260, "PBEsol": 250}, "in_plane_intensity_km_per_mol": {"PBEsol": 140}, "bond_Å": {"r²SCAN+rVV10": 1.603, "rev-vdW-DF2": 1.622, "PBEsol": 1.614}, "force_constant_eV_per_Å2": 29.6}], "agreement": "rev-vdW-DF2's wavenumbers lie a mean 4.6% below r²SCAN+rVV10's. PBEsol's wavenumbers lie a mean 2.7% below r²SCAN+rVV10's.", "positions_Å": "Si49 3.22 4.93 13.67; Si50 5.94 7.65 13.67; Si51 13.09 11.37 13.67; Si52 4.93 3.22 13.67; Si53 7.65 5.94 13.67; Si54 10.37 8.66 13.67; Si55 8.66 10.37 13.67; Si56 11.37 13.09 13.67; F73 2.83 5.32 15.18; F74 5.55 8.04 15.18; F75 13.48 10.98 15.18; F76 5.32 2.83 15.18; F77 8.04 5.55 15.18; F78 10.76 8.27 15.18; F79 8.27 10.76 15.18; F80 10.98 13.48 15.18"}, "run_times": ["r²SCAN+rVV10 relaxation in VASP, after a rough warm-up in PBEsol (80 atoms): 344 s on 32 vCPUs (AMD EPYC).", "r²SCAN+rVV10 force constants and dipole derivatives by finite differences in VASP, after a rough warm-up in PBEsol, 2 runs (80 atoms): 1,651 to 1,858 s each on 32 vCPUs (AMD EPYC, Intel Xeon).", "r²SCAN+rVV10 forces in two fields along the normal in VASP, after a rough warm-up in PBEsol (80 atoms): 434 s on 32 vCPUs (AMD EPYC).", "rev-vdW-DF2 relaxation in VASP, after a rough warm-up in PBEsol (80 atoms): 567 s on 16 vCPUs (Intel Xeon).", "rev-vdW-DF2 force constants and dipole derivatives by finite differences in VASP, after a rough warm-up in PBEsol, 2 runs (80 atoms): 1,340 to 1,862 s each on 16 vCPUs (AMD EPYC).", "rev-vdW-DF2 forces in two fields along the normal in VASP, after a rough warm-up in PBEsol (80 atoms): 671 s on 16 vCPUs (AMD EPYC).", "PBEsol relaxation in VASP, after a rough warm-up in PBEsol (80 atoms): 682 s on 16 vCPUs (AMD EPYC).", "PBEsol force constants and dipole derivatives by finite differences in VASP, after a rough warm-up in PBEsol, 2 runs (80 atoms): 982 to 1,210 s each on 16 vCPUs (Intel Xeon).", "PBEsol Born charges by perturbation theory in VASP, after a rough warm-up in PBEsol (80 atoms): 1,487 s on 16 vCPUs (Intel Xeon).", "PBEsol forces in two fields along the normal in VASP, after a rough warm-up in PBEsol (80 atoms): 272 s on 16 vCPUs (AMD EPYC)."]}